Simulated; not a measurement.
{"formula": "YIn3", "space_group": "Pm-3m", "property": "orbital make-up of the electronic states", "method": {"name": "r²SCAN, with Löwdin's projections of the states", "program": "our DFT code", "known_error": "In our tests on 61 crystals, our DFT code and VASP agreed within 0.05 eV on a centre and 1 point on a share nine times in ten, but another choice of orbitals often changes a share by 10 to 60% of itself, and typically moves a centre by 0.1 eV, or by 0.3 for an early metal's d and 0.7 for a metal's p."}, "notes": ["Our DFT code projects the states on free atoms' orbitals, made orthogonal by Löwdin's method, and our own script averages over energy, so counts and shares are approximate.", "A shell's centre is the mean energy of the middle 80% of its filled states, over all its element's atoms, and its marks are the means around their 10% and 90% points. Its count includes its share of the bonds, so a formally empty shell has one too.", "Energies are from the Fermi level, and states are counted down to −17 eV. A shell may have gaps between its marks, so its centre is a mean and needn't be a level. Weight in a distant band can pull a mark far out, and the centre too.", "Densities of states are of both spins, and are converged to about 5%, except beside narrow peaks and in dips. Those at the Fermi level are averaged over about 0.1 eV, so beside a steep edge they take in its tail.", "The rest of the states lies in shells that aren't named, such as most elements' outer s, or in no orbital, as between the atoms. Most metals' empty p shells aren't projected on, so their neighbours' counts and shares take in part of that weight.", "The d shell of Y is wide enough to take in part of the neighbours' states, so its weight in the filled states and at the Fermi level can be too high.", "These states are calculated without spin–orbit coupling, which would split In 5p."], "caution": "The crystal's structure or ground state is in some doubt; see the notes after the results.", "values": {"filled_shells": {"Y 4d": {"electrons_per_atom": 2.4, "centre_eV": -2.2, "lower_mark_eV": -5.9, "upper_mark_eV": -0.4}, "In 5s": {"electrons_per_atom": 1.1, "centre_eV": -5.52, "lower_mark_eV": -8.5, "upper_mark_eV": -1.9}, "In 5p": {"electrons_per_atom": 2.0, "centre_eV": -3.12, "lower_mark_eV": -7.3, "upper_mark_eV": -0.7}}, "states_at_the_fermi_level_per_eV_per_atom": 0.49, "mean_states_per_eV_per_atom_in_ranges_from_the_fermi_level": {"−1.5 to 0 eV": 0.47, "−0.3 to 0 eV": 0.5, "0 to 0.3 eV": 0.35, "0 to 1.5 eV": 0.42}, "shares_at_the_fermi_level_percent": {"In 5p": 45, "Y 4d": 30, "In 5s": 21, "the rest": 4}, "states_at_the_fermi_level_per_eV_per_atom_of_its_element": {"Y 4d": 0.58, "In 5s": 0.14, "In 5p": 0.29}}, "structure": {"cell": {"a": 4.614}, "sites": [["Y", "1a", 0, 0, 0], ["In", "3c", 0, 0.5, 0.5]], "relaxed_in": "r²SCAN", "starting_structure": "a measured one from the Crystallography Open Database"}, "ground_state": {"method": "r²SCAN", "program": "our DFT code", "energy_above_hull_meV_per_atom": 0, "magnetic_order": "none"}, "notes_on_the_results": {"notes": ["Within 1.5 eV of the Fermi level the density of states, per eV and atom and averaged over about 0.1 eV, is highest (0.65) at −1.25 eV. Within 1.5 eV of the Fermi level it is lowest (0.25) at +0.30 eV.", "The remaining notes are on the crystal's structure and ground state.", "Learned potentials relaxed some other structures of this formula and put them higher, and DFT didn't calculate them, so one may still be lower."]}, "run_times": {"this_property": ["Our DFT code, r²SCAN single point with density of states (4 atoms, 8×8×8 k-mesh, 14×14×14 k-mesh for the density of states): 9 s on 4 vCPUs (AMD EPYC)."]}}